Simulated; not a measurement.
{"formula": "Ba13In2", "space_group": "P-1", "property": "magnetic moments under pressure", "method": {"name": "r²SCAN, from cells of slightly less and more volume with the shape and atoms relaxed, at 0 K", "program": "dft", "known_error": "In our tests of r²SCAN on three strongly magnetic metals, the net moment's fall with pressure was within 12% of the measured one in two of them, but three times too small in YFe₂, and in 29 crystals whose d ln m/d ln V was 1 or more, another meta-GGA found no magnetic order in half, and typically differed by a factor of two in the rest."}, "caution": "The crystal's structure or ground state is in some doubt; see the notes after the results.", "values": {"log_moment_slope_with_log_volume": 0.35, "hydrostatic_bulk_modulus_GPa": 9.4}, "structure": {"cell": {"a": 8.293, "b": 10.417, "c": 11.392, "alpha": 114.66, "beta": 92.32, "gamma": 100.95}, "sites": [["Ba", "1a", 0, 0, 0], ["Ba", "2i", 0.0128, 0.4219, 0.6286], ["Ba", "2i", 0.1625, 0.9885, 0.6541], ["Ba", "2i", 0.2311, 0.41, 0.0068], ["Ba", "2i", 0.2955, 0.9124, 0.2532], ["Ba", "2i", 0.4212, 0.7662, 0.843], ["Ba", "2i", 0.5028, 0.658, 0.4254], ["In", "2i", 0.1883, 0.2819, 0.3163]], "relaxed_in": "r²SCAN", "starting_structure": "a calculated one from the Alexandria database"}, "ground_state": {"method": "r²SCAN", "program": "dft", "energy_above_hull_meV_per_atom": 27, "magnetic_order": "antiferromagnetic"}, "notes_on_the_results": {"notes": ["With 2% less and more volume (steps of 0.02 in ln V), and the shape and atoms relaxed, in the same magnetic order, the pressure changes by +0.19 and −0.18 GPa, which is a bulk modulus of 9.4 GPa. Each 1% of volume changes a by 0.37%, b by 0.28% and c by 0.40%, and the angles too.", "The integral of the spin density's size, which is 0.57 μB per atom, changes by −0.72% when squeezed and by +0.66% when stretched, so d ln m/d ln V is 0.35.", "The remaining notes are on the crystal's structure and ground state.", "DFT often gives a metal weak moments that the real one lacks, so this one's may not be real."]}, "run_times": {"this_property": ["r²SCAN relaxation in a fixed cell, 9 runs (30 atoms, 72 k-points, spin-polarised): from 8.4 min (1 step) to 36 min (4 steps) on 16 vCPUs (Intel Xeon), summing to 3.0 h."]}}